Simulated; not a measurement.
{"formula": "LaIr2", "space_group": "Fd-3m", "property": "Bader charges", "method": {"name": "r²SCAN, with Bader's analysis of the density", "program": "our DFT code", "known_error": "In our tests on over 100 crystals, our DFT code's and VASP's mean charges of an element differed by 0.01 e in the median, and by about 0.3 e at most, in perchlorates, where our DFT code's match a calculation with all the electrons."}, "notes": ["A Bader charge is not an oxidation state: in a salt it's usually smaller, and in an alloy it also counts how the atoms share the space.", "Our own script averages the atoms' charges, and gives any maximum of the density on a bond between two like atoms of a non-metal or metalloid to those atoms.", "Electrons between the atoms, as in an electride, count as an atom's unless the density has a maximum there.", "The values leave out spin–orbit coupling."], "caution": "The crystal's structure or ground state is in some doubt; see the notes after the results.", "values": {"mean_charges_e": {"La": 1.49, "Ir": -0.74}, "mean_basin_volumes_Å3": {"La": 18.6, "Ir": 19.2}}, "structure": {"origin_choice": 2, "cell": {"a": 7.702}, "sites": [["La", "8a", 0.125, 0.125, 0.125], ["Ir", "16d", 0.5, 0.5, 0.5]], "relaxed_in": "r²SCAN", "starting_structure": "a measured one from the Crystallography Open Database"}, "ground_state": {"method": "r²SCAN", "program": "our DFT code", "energy_above_hull_meV_per_atom": 0, "magnetic_order": "none"}, "notes_on_the_results": {"notes": ["The remaining notes are on the crystal's structure and ground state.", "Spin–orbit coupling takes the ground state's density of states at the Fermi level from 0.31 to 0.56 per eV per atom. So large a change may come from a sharp peak, and is then unreliable."]}, "run_times": {"this_property": ["Our DFT code, r²SCAN single point with Bader charges (6 atoms, 9×9×9 k-mesh): 5 s on 4 vCPUs (AMD EPYC)."]}}